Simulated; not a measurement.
{"formula": "HgReO4", "space_group": "P2_1/c", "property": "dielectric response", "method": {"name": "r²SCAN perturbation theory for the field, and r²SCAN+rVV10 finite displacements for the vibrations, at 0 K", "program": "dft", "known_error": "In our tests against measurements, in r²SCAN, electronic permittivities under 5, in transition metals' compounds, were typically 10% off (4 crystals), and static ones under 20 were 4% off (85, mostly measured at room temperature)."}, "notes": ["The indices and the reflectance, at normal incidence, hold well below the gap and above the vibrations, and the polarisability is by Clausius and Mossotti's relation. A single permittivity is a mean over directions, and the single index and the reflectance follow from the mean electronic permittivity. The principal indices are listed lowest first, and the birefringence is their spread.", "Tensors have x along a and y in the plane of a and b, and a Born tensor is that of the atom at its site's listed position, with a row for each direction of the field. An element's sites are numbered in the structure's order.", "The listed frequencies are harmonic, at Γ and transverse, with each degenerate set given once. Stability away from Γ wasn't calculated.", "The values leave out spin–orbit coupling.", "The remaining notes are on the crystal's structure and ground state.", "The gap in r²SCAN+rVV10 is typically 20 to 30% too narrow, by our tests."], "values": {"static_permittivity": 8.66, "electronic_permittivity": 4.03, "ionic_permittivity": 4.64, "refractive_index": 2.01, "principal_refractive_indices": [1.944, 1.974, 2.098], "birefringence": 0.154, "reflectance_below_the_gap": 0.112, "electronic_polarisability_Å3_per_formula_unit": 11.8, "static_permittivity_tensor": [[8.68, 0, -0.52], [0, 7.91, 0], [-0.52, 0, 9.41]], "electronic_permittivity_tensor": [[3.86, 0, 0.2], [0, 3.9, 0], [0.2, 0, 4.33]], "born_charges_e": [{"site": "Hg", "mean": 2.04, "tensor": [[1.83, 0.44, 0.38], [0.04, 2.02, 0.09], [-0.1, 0.32, 2.28]]}, {"site": "Re", "mean": 3.79, "tensor": [[3.9, 0.31, -0.46], [-0.75, 3.57, 0.18], [0.49, 0.05, 3.89]]}, {"site": "O1", "mean": -1.49, "tensor": [[-0.6, -0.16, -0.44], [-0.08, -0.55, -0.26], [-0.6, -0.43, -3.33]]}, {"site": "O2", "mean": -1.45, "tensor": [[-1.85, -0.78, 1.32], [-0.37, -1.02, 0.06], [1.11, 0.6, -1.49]]}, {"site": "O3", "mean": -1.68, "tensor": [[-2.59, -1.33, -0.65], [-1.36, -1.57, -0.42], [-0.77, -0.61, -0.87]]}, {"site": "O4", "mean": -1.21, "tensor": [[-0.69, 0.36, -0.15], [0.23, -2.46, 0.29], [-0.13, 0.38, -0.49]]}], "infrared_active_frequencies_cm-1": [21, 26, 54, 62, 63, 67, 71, 77, 88, 105, 112, 137, 155, 178, 189, 310, 311, 315, 316, 335, 339, 347, 349, 361, 362, 866, 872, 906, 916, 918, 929, 999, 1001], "permittivity_that_each_adds": [0.03, 0.0, 0.6, 1.36, 0.0, 0.88, 0.0, 0.39, 0.32, 0.0, 0.05, 0.04, 0.01, 0.08, 0.01, 0.04, 0.06, 0.04, 0.01, 0.01, 0.03, 0.0, 0.02, 0.01, 0.05, 0.04, 0.21, 0.13, 0.03, 0.08, 0.11, 0.0, 0.0], "other_optical_frequencies_cm-1": [30, 32, 39, 44, 51, 55, 67, 70, 73, 74, 106, 123, 143, 146, 163, 168, 213, 226, 312, 316, 322, 325, 337, 338, 349, 355, 364, 365, 860, 865, 919, 920, 921, 985, 1000, 1001], "highest_polar_longitudinal_frequency_cm-1": 1001}, "structure": {"cell": {"a": 5.577, "b": 4.962, "c": 14.987, "beta": 108.65}, "sites": [["Hg", "4e", 0.1059, 0.1732, 0.0623], ["Re", "4e", 0.3595, 0.1482, 0.3438], ["O", "4e", 0.1662, 0.0702, 0.2318], ["O", "4e", 0.2319, 0.0198, 0.4259], ["O", "4e", 0.3369, 0.5196, 0.1388], ["O", "4e", 0.3884, 0.0083, 0.8591]], "relaxed_in": "r²SCAN+rVV10", "starting_structure": "a calculated one from the Materials Project"}, "ground_state": {"method": "r²SCAN+rVV10", "program": "dft", "energy_above_hull_meV_per_atom": 0, "magnetic_order": "none"}, "notes_on_the_results": {"notes": ["Light that passes straight through the layers has indices of 1.974 and 2.097, which differ by 0.123.", "For a field straight across the layers the static permittivity is 9.19. Of the 4.64 that the ions add to the mean permittivity, 1.36 comes from the vibration at 62 cm⁻¹ (kinetic energy 55% Hg, 33% Re and 12% O), 0.88 from that at 67 cm⁻¹ (43% Hg, 42% Re and 15% O) and 0.60 from that at 54 cm⁻¹ (54% Hg, 34% Re and 13% O). The polar vibrations' mean frequency, weighted by what each adds and taken over inverse squares, is 72 cm⁻¹. That leaves out those under 54 cm⁻¹, which together add only 0.04.", "The lowest optical vibration's kinetic energy is 63% Hg, 26% Re and 11% O, and the highest one's 100% O.", "The structure's symmetry forbids piezoelectricity."]}, "run_times": {"this_property": ["r²SCAN+rVV10 finite-difference Γ-point phonons with their ground state (24 atoms, 36 k-points): 6.3 min on 16 vCPUs (Intel Xeon).", "r²SCAN DFPT permittivity and Born charges with their ground state (24 atoms, 36 k-points, further k-points of its own for the field's response): 5 s on one H100 GPU.", "Together these used 1.7 vCPU-hours and 5 s of an H100."]}}